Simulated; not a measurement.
{"formula": "SrHfTe3", "space_group": "Pnma", "property": "relaxed structure and formation energy", "method": {"name": "r²SCAN+rVV10", "program": "dft"}, "notes": ["A learned potential took the relaxation's first steps, and DFT finished it. No distortion of lower symmetry was looked for, except any that an order of spins or orbitals brings, so the crystal may be unstable against one.", "The values with spin–orbit coupling rest on a further run, with no atom moved. All the others leave it out.", "The hull is built from a list of measured and predicted phases of these elements, in the same method. Most of those were relaxed by a learned potential and then loosely by DFT, which in a few left the potential's cell as it was.", "In our tests the cohesive energies of 22 transition metals missed by 0.4 eV per atom on average, and a compound carries its elements' errors in proportion.", "A label such as Te1 counts that element's sites, in the structure's order.", "The formation energy is relative to fcc Sr (ferromagnetic in r²SCAN+rVV10, unlike the real metal; the moments lower that metal by about 8 meV per Sr atom), hcp Hf and trigonal Te.", "Its band edges weren't searched for again with spin–orbit coupling, so its gap with that may be too wide. Its two gaps alone don't show whether spin–orbit coupling has inverted the bands."], "caution": "Some of these results are doubtful; see the notes after them.", "structure": {"cell": {"a": 9.683, "b": 4.201, "c": 15.567}, "sites": [["Sr", "4c", 0.0547, 0.25, 0.1772], ["Hf", "4c", 0.3327, 0.25, 0.9451], ["Te", "4c", 0.2136, 0.25, 0.7811], ["Te", "4c", 0.3415, 0.25, 0.5125], ["Te", "4c", 0.4795, 0.25, 0.1085]], "relaxed_in": "r²SCAN+rVV10", "before_relaxation": {"source": "a calculated one from the Alexandria database", "space_group": "Pnma", "cell": {"a": 9.742, "b": 4.22, "c": 15.701}, "sites": [["Sr", "4c", 0.0515, 0.25, 0.1768], ["Hf", "4c", 0.3336, 0.25, 0.945], ["Te", "4c", 0.2162, 0.25, 0.7808], ["Te", "4c", 0.3419, 0.25, 0.512], ["Te", "4c", 0.4786, 0.25, 0.1083]]}}, "values": {"formation_energy_eV_per_atom": -1.349, "energy_above_hull_meV_per_atom": 55, "cohesive_energy_eV_per_atom": 4.58, "band_gap_eV": 0.0, "states_at_fermi_level_per_eV_per_atom": 0.03, "unenhanced_sommerfeld_coefficient_mJ_per_K2_per_mol_of_atoms": 0.06, "density_g_per_cm3": 6.81, "volume_Å3_per_atom": 31.66, "magnetic_order": "none", "formation_energy_with_spin_orbit_eV_per_atom": -1.342, "band_gap_with_spin_orbit_eV": 0.06, "dimensions_of_bonding": 3, "is_polar": false, "nearest_neighbours_Å": {"Hf–Te": 2.8, "Sr–Te": 3.4}, "neighbours": {"Sr": "8 Te at 3.40 to 3.60 Å [1 more Te at 4.25 Å]", "Hf": "6 Te at 2.80 to 2.91 Å [HfTe₆ octahedron, angles 87 to 95°]", "Te1": "1 Hf at 2.80 Å and 4 Sr (2 at 3.40 and 2 at 3.47 Å)", "Te2": "2 Hf at 2.89 Å (93° apart) and 3 Sr (2 at 3.46 and 1 at 3.60 Å)", "Te3": "3 Hf (2 at 2.90 and 1 at 2.91 Å) and 1 Sr at 3.42 Å"}, "lowest_mixture_of_other_formulas": [{"formula": "HfTe2", "space_group": "P-3m1", "share_of_atoms": 0.6, "formation_energy_eV_per_atom": -0.981, "structure_is_from": "the Materials Project"}, {"formula": "SrTe", "space_group": "Fm-3m", "share_of_atoms": 0.4, "formation_energy_eV_per_atom": -2.04, "structure_is_from": "the Materials Project"}], "energy_above_that_mixture_meV_per_atom": 55}, "notes_on_the_results": {"notes": ["The states at the Fermi level are averaged over about 0.1 eV. Its bands overlap so little that this average may be what gives it most of them, so they and the Sommerfeld coefficient are only rough.", "Through its 8 Te, Sr shares faces with 2 Sr, edges with 4 Sr and 5 Hf, and corners with 4 Sr and 3 Hf. Through its 6 Te, Hf shares edges with 5 Sr and 4 Hf, and corners with 3 Sr.", "Another structure of this formula, one built by analogy with a form of SrHfS₃, in space group Pnma too but with its atoms arranged differently, lies 19 meV per atom above the crystal.", "No moments survive from a start with parallel spins.", "Any gap is under 0.05 eV, as the valence and conduction bands touch or nearly do.", "Its bands, in r²SCAN+rVV10, touch or overlap only slightly, and that functional can close a real gap."], "on_the_method": {"known_error": "On compounds with a large volume per atom in our tests, it missed measured formation enthalpies by 0.06 eV per atom and volumes by 1.7% on average. Its competing phases and elements may have used any of our builds. Put on one zero, their energies agreed within 0.13 meV per atom in nine of ten, but about one magnetic run in fifty ended in another state."}}, "run_times": {"relaxation_and_ground_state": ["The learned potential PET-MAD, first guess at the structure, which DFT may not use (20 atoms): 13 s on 4 vCPUs (AMD EPYC).", "r²SCAN+rVV10 single point, 2 runs (20 atoms): 28 s (20 k-points, light settings) and 56 s (16 k-points, spin-polarised) on 4 vCPUs (Intel Xeon).", "r²SCAN+rVV10 single point, 3 runs (20 atoms): from 14 s (20 k-points, spin-polarised, light settings) to 23 s (64 k-points) on 16 vCPUs (Intel Xeon), summing to 54 s.", "r²SCAN+rVV10 relaxation (20 atoms, 60 k-points, 8 steps): 48 s on 16 vCPUs (Intel Xeon).", "r²SCAN+rVV10 single point with band energies, 5 runs (20 atoms, 42 k-points): from 15 s (bands at 13 k-points) to 50 s (bands at 30 k-points) on 16 vCPUs (Intel Xeon), summing to 2.8 min.", "r²SCAN+rVV10 single point with density of states (20 atoms, 32 k-points, 256-point k-mesh for the density of states): 61 s on 16 vCPUs (Intel Xeon).", "r²SCAN+rVV10+SOC single point with density of states (20 atoms, 32 k-points, 256-point k-mesh for the density of states): 25 min on 16 vCPUs (Intel Xeon).", "r²SCAN+rVV10+SOC single point with band energies (20 atoms, 32 k-points, bands at 13 k-points): 50 s on 16 vCPUs (Intel Xeon).", "Together these used 8.5 vCPU-hours."]}}